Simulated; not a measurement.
{"formula": "Eu3Ga8", "space_group": "Immm", "property": "Bader charges", "method": {"name": "r²SCAN, with Bader's analysis of the density", "program": "our DFT code", "known_error": "In our tests on over 100 crystals, our DFT code's and VASP's mean charges of an element differed by 0.01 e in the median, and by about 0.3 e at most, in perchlorates, where our DFT code's match a calculation with all the electrons."}, "notes": ["Sites are numbered by element in the order of the structure's list, and are given only where an element's atoms differ by 0.05 e or more.", "A Bader charge is not an oxidation state: in a salt it's usually smaller, and in an alloy it also counts how the atoms share the space.", "Our own script averages the atoms' charges, and gives any maximum of the density on a bond between two like atoms of a non-metal or metalloid to those atoms.", "Electrons between the atoms, as in an electride, count as an atom's unless the density has a maximum there.", "The remaining notes are on the crystal's structure and ground state.", "r²SCAN puts Eu's filled 4f levels too high, which narrows the gap of a compound of divalent Eu or closes it, and its volume can be 5% too small.", "r²SCAN can choose the wrong magnetic order in a metal."], "caution": "The crystal's structure or ground state is in some doubt; see the notes after the results.", "values": {"mean_charges_e": {"Eu": 1.32, "Ga": -0.49}, "charges_of_unlike_sites_e": {"Ga1": -0.26, "Ga2": -0.63, "Ga3": -0.44, "Ga4": -0.65}, "mean_basin_volumes_Å3": {"Eu": 21.1, "Ga": 22.2}}, "structure": {"cell": {"a": 4.295, "b": 4.416, "c": 25.427}, "sites": [["Eu", "2a", 0, 0, 0], ["Eu", "4j", 0.5, 0, 0.1479], ["Ga", "4i", 0, 0, 0.2494], ["Ga", "4i", 0, 0, 0.4514], ["Ga", "4j", 0.5, 0, 0.3074], ["Ga", "4j", 0.5, 0, 0.4049]], "relaxed_in": "r²SCAN", "starting_structure": "a measured one from the Crystallography Open Database"}, "ground_state": {"method": "r²SCAN", "program": "our DFT code", "energy_above_hull_meV_per_atom": 0, "magnetic_order": "ferromagnetic", "kind_of_order_is_decided_in_this_method": false}, "notes_on_the_results": {"notes": ["The remaining notes are on the crystal's structure and ground state.", "The magnetic order is undecided, since the lowest states are too close to rank with confidence."]}, "run_times": {"this_property": ["Our DFT code, r²SCAN single point with Bader charges (11 atoms, 400 k-points, spin-polarised): 49 s on 16 vCPUs (AMD EPYC)."]}}